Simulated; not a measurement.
{"film": "amorphous InGaZnO₄ of low density (5.24 g/cm³)", "defect": "none", "method": "Plane-wave PAW DFT in VASP 6.6.1, with the potentials In_d, Ga_d_GW, Zn, O and H, at 450 eV, in a periodic amorphous cell of about 72 metal atoms, made self-consistent at the one k-point (¼, ¼, ¼). Each run begins with a rough one in PBEsol, which in a charged cell gives a BRMIX warning, as it starts from neutral atoms. Every run is a single point at a structure that r²SCAN relaxed in our DFT code, in a cell that a learned potential had quenched. r²SCAN and LAK are meta-GGAs, and HSE06 is a screened hybrid. A quadrupole coupling, as NMR sees it, is C_Q = eQV_zz/h, where V_zz is the largest principal value in size of the electric field gradient at the nucleus, with the atoms at rest and no spin. η is that tensor's asymmetry, from 0 to 1, and near 1 the sign of C_Q means little. Q is 2.85783 for ²H, −25.58 for ¹⁷O, 772 for ¹¹⁵In, 107 for ⁷¹Ga and 122 for ⁶⁷Zn, in mb (Pyykkö, Mol. Phys. 116, 1328, 2018), the last good to 8%. The cores are frozen, so their polarisation is left out. Semicore r²SCAN frees the s and p shells under the metals' d shells, with their _sv_GW potentials at 520 eV. In, Ga and Zn count as bonded to O within 2.65, 2.35 and 2.5 Å, and to H within 2.45, 2.2 and 2.25, and H to O within 1.3.", "film's_making": "The film is modelled by 8 cubic, periodic and stoichiometric cells of 168 atoms, with no surface and no hydrogen of their own. A learned potential cooled each from a melt, at 10 K/ps from 1,900 to 700 K, in a swollen box that it then released, which left it less dense, with wider voids. r²SCAN relaxed the cells to zero pressure, though a cube keeps a shear stress of about 1 GPa, and aged them: it put a vacancy (neutral, and +2) or a proton at each O, or a hydride beside each metal atom, relaxed, undid that and relaxed again, and kept any form that was over 0.04 eV lower with no O–O or metal–metal bond. A wider search can still find lower ones. A sputtered or ALD film isn't made so, and its structure may differ.", "known_errors": "Against PySCF's r²SCAN with all electrons in 11 small molecules, the gradients at In, Ga and Zn were on average 10 to 12% too small with the usual potentials, and 2 to 4% with semicore ones, which free the next s and p shells. With either they were about 4% too small at O, and 3% too large at H. In four cells of amorphous InGaZnO₄, semicore potentials raised In's by 10%, Ga's by 9% and Zn's by 4%. No value here is corrected for that. In five defects' cells with the usual potentials, a cutoff of 600 eV or four k-points moved an element's in r²SCAN by under 1% on average. No larger cell was tried, and no second code has repeated a film.", "lab_check": "Against seven measured couplings of Zn, Ga and O in crystalline oxides and hydroxides, r²SCAN's median miss was 20%, which misses our bar of 15%, LAK's 20% and HSE06's 18%. r²SCAN's were 20 to 26% too small at three Ga, 43% at the one Zn, and up to 17% too large at three O. With semicore potentials, which we tried afterwards, its median miss was 18%. We found none at In or H, or in a film.", "series": "Quadrupole couplings: perfect cells of amorphous InGaZnO₄ of low density (5.24 g/cm³)", "cell": {"name": "cell 8", "atoms": "In24 Ga24 Zn24 O96", "side_Å": 13.34, "film's_density_g/cm³": 5.24}, "¹¹⁵In": {"columns": "the atom (and its neighbours), its shortest and longest bonds in Å, C_Q in MHz in r²SCAN, LAK, HSE06 and semicore r²SCAN, and η in r²SCAN", "rows": ["0 (5 O) 2.00 2.65 -344 -338 -366 -375 0.72", "1 (5 O) 2.03 2.54 -261 -259 -279 -286 0.88", "2 (5 O) 2.05 2.38 142 142 151 146 0.35", "3 (6 O) 2.13 2.37 138 137 146 158 0.63", "4 (5 O) 2.05 2.30 -77 -75 -83 -72 0.70", "5 (5 O) 2.11 2.18 253 248 266 282 0.48", "6 (6 O) 2.05 2.50 319 315 335 348 0.64", "7 (5 O) 2.10 2.19 337 332 355 376 0.34", "8 (6 O) 2.05 2.61 -210 -209 -221 -215 0.29", "9 (4 O) 2.03 2.08 260 254 273 287 0.73", "10 (6 O) 2.09 2.38 203 200 215 219 0.86", "11 (6 O) 2.11 2.28 -149 -148 -156 -152 0.25", "12 (6 O) 2.15 2.53 222 220 233 240 0.83", "13 (5 O) 2.06 2.27 -189 -187 -197 -198 0.66", "14 (5 O) 2.08 2.22 156 154 165 180 0.20", "15 (5 O) 2.04 2.38 -161 -159 -172 -174 0.41", "16 (4 O) 2.04 2.10 -204 -201 -219 -225 0.79", "17 (5 O) 2.04 2.34 -324 -322 -346 -360 0.53", "18 (5 O) 2.05 2.24 141 139 150 154 0.75", "19 (5 O) 2.02 2.19 -231 -229 -244 -247 0.19", "20 (6 O) 2.06 2.34 -213 -211 -225 -229 0.76", "21 (5 O) 2.05 2.23 243 240 256 270 0.77", "22 (5 O) 2.08 2.20 155 153 163 175 0.29", "23 (5 O) 2.07 2.22 250 246 264 283 0.59"], "mean_size_of_C_Q_MHz": {"all": {"r²SCAN": 216, "LAK": 213, "HSE06": 228, "semicore r²SCAN": 236}, "the 15 with 5 O": {"r²SCAN": 218, "LAK": 215, "HSE06": 230, "semicore r²SCAN": 239}, "the 7 with 6 O": {"r²SCAN": 208, "LAK": 206, "HSE06": 219, "semicore r²SCAN": 223}}}, "⁷¹Ga": {"columns": "the atom (and its neighbours), its shortest and longest bonds in Å, C_Q in MHz in r²SCAN, LAK, HSE06 and semicore r²SCAN, and η in r²SCAN", "rows": ["24 (4 O) 1.82 1.89 11.2 11.4 11.8 12.3 0.87", "25 (4 O) 1.80 1.88 16.7 16.6 17.3 18.4 0.95", "26 (4 O) 1.83 1.86 -12.5 -12.3 -12.9 -13.5 0.68", "27 (4 O) 1.82 1.90 14.5 14.5 15.0 15.7 0.85", "28 (4 O) 1.81 1.88 16.1 16.0 16.7 17.7 0.40", "29 (4 O) 1.81 1.86 -7.0 -7.0 -7.3 -7.5 0.61", "30 (4 O) 1.85 1.88 -6.8 -7.1 -7.3 -7.5 0.14", "31 (4 O) 1.78 1.93 -31.5 -31.5 -33.1 -34.1 0.48", "32 (4 O) 1.83 1.89 15.6 15.6 16.1 16.5 0.69", "33 (4 O) 1.81 1.86 18.3 18.3 18.9 19.4 0.41", "34 (5 O) 1.88 1.97 9.6 9.7 10.0 10.5 0.60", "35 (4 O) 1.81 1.87 16.5 16.5 17.1 17.7 0.25", "36 (4 O) 1.82 1.87 -13.7 -13.6 -14.1 -15.1 0.79", "37 (4 O) 1.79 1.91 -22.0 -22.1 -23.0 -23.9 0.53", "38 (4 O) 1.81 1.85 -7.5 -7.6 -7.8 -8.3 0.80", "39 (4 O) 1.82 1.87 7.2 7.1 7.3 7.9 0.23", "40 (4 O) 1.81 1.85 12.9 12.8 13.3 13.5 0.86", "41 (4 O) 1.84 1.88 11.1 11.1 11.6 12.0 0.49", "42 (4 O) 1.83 1.90 -13.9 -13.9 -14.6 -15.5 0.93", "43 (4 O) 1.83 1.88 12.7 12.6 13.3 13.9 0.28", "44 (4 O) 1.82 1.88 -8.3 -8.2 -8.5 -8.9 0.93", "45 (4 O) 1.79 1.89 18.4 18.4 19.1 20.0 0.78", "46 (4 O) 1.80 1.92 -18.6 -18.6 -19.4 -20.5 0.68", "47 (4 O) 1.83 1.93 -11.2 -11.3 -11.6 -12.3 0.73"], "mean_size_of_C_Q_MHz": {"all": {"r²SCAN": 13.9, "LAK": 13.9, "HSE06": 14.5, "semicore r²SCAN": 15.1}, "the 23 with 4 O": {"r²SCAN": 14.1, "LAK": 14.1, "HSE06": 14.7, "semicore r²SCAN": 15.3}}}, "⁶⁷Zn": {"columns": "the atom (and its neighbours), its shortest and longest bonds in Å, C_Q in MHz in r²SCAN, LAK, HSE06 and semicore r²SCAN, and η in r²SCAN", "rows": ["48 (4 O) 1.93 2.11 18.0 18.4 18.4 18.0 0.36", "49 (4 O) 1.92 2.01 18.0 18.2 18.3 18.9 0.32", "50 (4 O) 1.90 2.10 -22.8 -23.0 -23.9 -23.3 0.40", "51 (4 O) 1.93 2.02 -16.8 -17.1 -17.8 -18.2 0.80", "52 (4 O) 1.94 2.14 29.4 29.9 29.8 30.7 0.53", "53 (4 O) 1.96 2.01 22.8 23.4 23.2 23.8 0.21", "54 (4 O) 1.93 2.03 15.9 16.4 16.3 16.6 0.43", "55 (4 O) 1.92 2.12 36.7 37.3 37.0 37.4 0.14", "56 (4 O) 1.95 1.98 16.6 16.9 16.9 16.8 0.74", "57 (4 O) 1.94 2.18 33.5 34.2 33.9 35.3 0.20", "58 (4 O) 1.88 2.10 26.8 27.2 27.2 27.3 0.64", "59 (4 O) 1.89 2.31 35.2 35.8 35.9 36.9 0.91", "60 (4 O) 1.96 2.05 -13.1 13.3 -13.6 -12.9 1.00", "61 (4 O) 1.93 2.01 -20.7 -20.8 -21.8 -20.6 0.46", "62 (3 O) 1.86 1.97 53.1 53.8 53.8 55.5 0.44", "63 (4 O) 1.93 2.02 -22.3 -22.7 -23.2 -23.6 0.86", "64 (4 O) 1.96 2.08 23.3 23.9 23.7 24.4 0.14", "65 (4 O) 1.92 2.16 -19.7 -19.9 -20.4 -20.8 0.93", "66 (4 O) 1.91 2.09 24.9 25.3 25.3 26.2 0.82", "67 (4 O) 1.92 2.20 37.9 38.5 38.5 39.3 0.22", "68 (3 O) 1.86 1.91 54.2 55.0 54.7 56.2 0.18", "69 (4 O) 1.93 1.98 22.2 22.5 22.4 22.9 0.34", "70 (4 O) 1.89 2.01 22.4 22.8 22.6 22.4 0.45", "71 (4 O) 1.94 2.08 20.9 21.2 21.3 22.0 0.54"], "mean_size_of_C_Q_MHz": {"all": {"r²SCAN": 26.1, "LAK": 26.6, "HSE06": 26.7, "semicore r²SCAN": 27.1}, "the 22 with 4 O": {"r²SCAN": 23.6, "LAK": 24.0, "HSE06": 24.1, "semicore r²SCAN": 24.5}}}, "¹⁷O": {"columns": "the atom (and its neighbours), its shortest and longest bonds in Å, C_Q in MHz in r²SCAN, LAK, HSE06 and semicore r²SCAN, and η in r²SCAN", "rows": ["72 (GaZn2) 1.80 1.94 4.80 4.35 5.00 4.81 0.27", "73 (In3) 2.05 2.13 5.66 5.19 5.98 5.65 0.29", "74 (In4) 2.16 2.23 1.78 1.69 1.91 1.77 0.84", "75 (Ga2Zn) 1.81 2.00 5.33 4.83 5.51 5.33 0.64", "76 (Ga2Zn) 1.82 1.97 4.67 4.41 4.82 4.68 0.67", "77 (InGaZn) 1.84 2.02 5.25 4.87 5.47 5.25 0.14", "78 (GaZn2) 1.83 1.96 4.75 4.37 4.95 4.76 0.52", "79 (InGaZn) 1.83 2.21 4.98 4.74 5.14 4.97 0.65", "80 (GaZn2) 1.78 2.02 3.87 3.64 3.97 3.87 0.77", "81 (In3) 2.12 2.15 2.26 2.13 2.35 2.26 0.97", "82 (InGa2) 1.87 2.20 6.37 5.95 6.59 6.37 0.33", "83 (In4) 2.16 2.28 1.68 1.63 1.73 1.67 0.58", "84 (InGaZn) 1.85 2.17 4.57 4.16 4.81 4.58 0.40", "85 (In3Ga) 1.84 2.54 -2.60 -2.43 -2.75 -2.61 0.73", "86 (In2Zn) 1.91 2.13 2.58 2.35 2.75 2.58 0.12", "87 (Ga2Zn) 1.85 1.99 3.97 3.72 4.08 3.97 0.87", "88 (In2Ga) 1.88 2.16 3.41 3.20 3.55 3.41 0.80", "89 (In3) 2.09 2.16 4.74 4.19 5.07 4.74 0.80", "90 (In2Ga) 1.84 2.38 5.10 4.86 5.28 5.10 0.88", "91 (In2Ga2) 1.84 2.44 3.68 3.43 3.84 3.68 0.33", "92 (In2Ga) 1.85 2.10 5.05 4.58 5.32 5.06 0.44", "93 (In2Ga) 1.85 2.13 3.13 2.86 3.25 3.16 0.15", "94 (In2Ga) 1.82 2.09 5.74 5.28 5.99 5.75 0.15", "95 (In2Zn) 1.95 2.13 5.00 4.54 5.21 4.96 0.62", "96 (InGa2) 1.86 2.12 5.29 4.85 5.54 5.30 0.29", "97 (In2GaZn) 1.89 2.50 2.67 2.42 2.77 2.66 0.85", "98 (In3Ga) 1.91 2.23 -1.84 -1.73 -1.95 -1.81 0.85", "99 (In4) 2.11 2.37 -1.13 -1.11 -1.17 -1.14 0.85", "100 (In2Zn2) 2.00 2.18 -2.52 -2.28 -2.74 -2.52 0.46", "101 (InGaZn) 1.85 2.08 4.75 4.51 4.87 4.74 0.45", "102 (InGaZn) 1.87 2.04 5.07 4.76 5.21 5.07 0.65", "103 (In2Zn2) 1.90 2.34 -3.16 -2.88 -3.32 -3.14 0.50", "104 (In2Ga) 1.87 2.15 5.70 5.25 5.98 5.69 0.29", "105 (InGa2) 1.81 2.15 4.21 3.87 4.40 4.23 0.49", "106 (InGaZn) 1.88 2.05 4.94 4.66 5.08 4.95 0.46", "107 (In2Zn) 1.88 2.08 5.48 4.93 5.79 5.47 0.87", "108 (In2Zn2) 1.98 2.27 -1.73 -1.59 -1.91 -1.74 0.85", "109 (GaZn2) 1.80 1.92 -4.33 -4.05 -4.47 -4.32 0.71", "110 (GaZn3) 1.95 2.12 -2.64 -2.46 -2.78 -2.63 0.81", "111 (InZn3) 1.97 2.22 -1.91 -1.78 -1.99 -1.91 0.10", "112 (InGa2) 1.85 2.11 5.82 5.33 6.07 5.83 0.34", "113 (In2Zn2) 1.89 2.19 1.59 1.60 -1.59 1.57 0.94", "114 (In2Ga) 1.83 2.10 5.37 4.85 5.68 5.37 0.42", "115 (InGaZn) 1.89 2.00 5.12 4.54 5.44 5.11 0.45", "116 (In2GaZn) 1.82 2.53 -2.02 -1.96 -2.07 -2.03 0.88", "117 (InZn2) 1.86 2.05 5.27 4.71 5.48 5.27 0.44", "118 (InZn3) 1.97 2.18 1.35 1.20 1.41 1.35 0.22", "119 (In2Zn) 1.91 2.05 5.74 5.25 6.00 5.73 0.54", "120 (In2Zn) 1.94 2.19 5.28 4.81 5.56 5.28 0.70", "121 (InGaZn) 1.84 2.07 4.70 4.30 4.90 4.69 0.81", "122 (In2Zn) 1.90 2.08 4.77 4.37 5.04 4.77 0.52", "123 (In3Ga) 1.83 2.61 -2.66 -2.49 -2.80 -2.67 0.58", "124 (In2Zn) 2.00 2.08 6.03 5.74 6.24 6.01 0.37", "125 (InGaZn) 1.79 2.14 4.05 3.62 4.25 4.06 0.87", "126 (In2Zn2) 1.95 2.26 -1.53 -1.40 -1.53 -1.50 0.50", "127 (In3Ga) 1.84 2.34 -2.22 -2.03 -2.36 -2.21 0.89", "128 (InGa2Zn) 1.83 2.65 -3.30 -3.01 -3.49 -3.32 0.79", "129 (In3) 2.04 2.15 5.19 4.71 5.48 5.18 0.55", "130 (InGaZn) 1.86 2.13 3.12 2.95 3.17 3.12 0.54", "131 (In2Ga) 1.84 2.19 4.48 4.20 4.70 4.49 0.28", "132 (In2Ga) 1.85 2.13 4.91 4.41 5.20 4.90 0.42", "133 (Ga2Zn) 1.84 2.06 5.80 5.33 6.00 5.79 0.54", "134 (InGaZn2) 1.88 2.29 -1.75 -1.61 -1.73 -1.72 0.90", "135 (Zn3) 1.87 1.92 3.07 2.97 3.08 3.07 0.20", "136 (InGa2) 1.86 2.17 5.56 5.21 5.70 5.55 0.21", "137 (InGaZn) 1.86 2.11 3.18 2.95 3.33 3.18 0.08", "138 (GaZn2) 1.83 1.95 5.72 5.27 5.89 5.72 0.60", "139 (InGaZn) 1.81 2.08 5.20 4.71 5.45 5.21 0.23", "140 (InGaZn) 1.84 2.08 5.29 4.89 5.50 5.28 0.23", "141 (Ga2Zn) 1.81 2.01 4.89 4.49 5.12 4.91 0.59", "142 (InZn3) 1.93 2.31 1.69 1.57 1.76 1.68 0.62", "143 (Ga2Zn) 1.86 1.96 4.94 4.57 5.13 4.95 0.60", "144 (In2Ga) 1.81 2.12 5.50 5.19 5.72 5.50 0.31", "145 (Ga2Zn) 1.81 1.97 4.39 4.03 4.51 4.38 0.90", "146 (Ga2Zn) 1.82 1.94 6.11 5.64 6.31 6.13 0.12", "147 (GaZn3) 1.79 2.09 -3.08 -2.93 -3.20 -3.08 0.87", "148 (In2Ga) 1.86 2.19 4.06 3.80 4.25 4.05 0.74", "149 (InGaZn2) 1.87 2.38 -3.17 -3.03 -3.31 -3.19 0.82", "150 (In2Zn2) 1.93 2.18 -1.11 -1.02 1.24 -1.11 0.97", "151 (InGa2) 1.84 2.30 5.10 4.58 5.36 5.13 0.38", "152 (Ga2Zn) 1.81 1.95 3.96 3.66 4.17 3.97 0.37", "153 (In2Ga) 1.83 2.11 4.80 4.48 5.01 4.79 0.16", "154 (Ga2Zn2) 1.82 2.20 -2.84 -2.76 -2.91 -2.84 0.88", "155 (Ga3) 1.85 1.89 5.75 5.34 5.95 5.77 0.08", "156 (Ga2Zn) 1.84 2.01 -4.98 -4.67 -5.20 -5.00 0.80", "157 (InGaZn) 1.82 2.05 5.85 5.39 6.06 5.84 0.26", "158 (Ga2Zn) 1.87 1.96 4.52 4.27 4.59 4.53 0.43", "159 (InGaZn) 1.83 2.04 6.07 5.53 6.29 6.06 0.22", "160 (InGa2) 1.90 2.13 6.13 5.72 6.33 6.14 0.49", "161 (GaZn3) 1.88 2.14 2.07 1.90 2.16 2.07 0.64", "162 (InGaZn2) 1.87 2.24 -2.53 -2.47 -2.58 -2.53 0.23", "163 (Ga2Zn2) 1.88 2.08 -2.88 -2.68 -3.04 -2.90 0.41", "164 (InGaZn) 1.82 2.11 4.42 4.11 4.57 4.42 0.51", "165 (InGa2) 1.85 2.30 5.36 5.06 5.55 5.38 0.72", "166 (InGaZn) 1.83 2.05 4.69 4.37 4.87 4.69 0.67", "167 (Ga2Zn) 1.83 1.93 4.39 4.09 4.53 4.39 0.71"], "mean_size_of_C_Q_MHz": {"all": {"r²SCAN": 4.1, "LAK": 3.8, "HSE06": 4.27, "semicore r²SCAN": 4.1}, "the 68 with 3 metals": {"r²SCAN": 4.86, "LAK": 4.49, "HSE06": 5.06, "semicore r²SCAN": 4.86}, "the 28 with 4 metals": {"r²SCAN": 2.25, "LAK": 2.11, "HSE06": 2.36, "semicore r²SCAN": 2.25}}}, "run_times": ["r²SCAN ground state, with core levels and field gradients, in VASP (168 atoms): 573 s on 16 vCPUs (AMD EPYC).", "LAK ground state, with core levels and field gradients, in VASP (168 atoms): 772 s on 16 vCPUs (Intel Xeon).", "HSE06 ground state, with core levels and field gradients, in VASP (168 atoms): 3,203 s on 16 vCPUs (AMD EPYC).", "semicore r²SCAN ground state, with core levels and field gradients, in VASP (168 atoms): 2,602 s on 16 vCPUs (AMD EPYC)."]}